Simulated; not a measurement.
{"material": "PdCoO₂ on InP(001)", "family": "semiconductors under one contact", "design": {"semiconductor": "InP", "face": "(001)", "contact": "PdCoO2"}, "name": "PdCoO₂ on InP(001)", "semiconductor": "InP", "semiconductor_face": "(001)", "contact": "PdCoO2", "contact_structure": "delafossite", "contact_space_group": "R-3m", "spin": "none, so any magnetic order is left out", "terminating_element": null, "segregated_element": null, "method": "Periodic cells of alternating semiconductor and contact, each with two interfaces and its own orientation of the contact, which takes the strain. The learned potential PET-MAD chose each cell's endings and arrangement. Our DFT code then relaxed all but the semiconductor's middle in r²SCAN (PAW, 480 eV). A barrier joins r²SCAN's Fermi level to the bulk's HSE06 band edges through the electrostatic potential in that middle, with spin–orbit coupling in the valence edge. It and the interface energy are means of the cell's two interfaces. The interface energy is against the bulk semiconductor and the strained contact, whose strain energy is the learned potential's, at the chemical potentials given, which are in the middle of any range that is left free, and against the pure element for any added atoms. That with no reservoir has each cell at the potentials that favour it least, of those that the two crystals allow. A relaxation has settled once its forces are under 0.12 eV/Å and the next step promises under 0.03 eV, or once they are under 0.35 eV/Å and two steps have gained under 0.03 eV.", "check_against_measurements": {"summary": "The calculated electron barriers were compared with 84 published values, for cleanly laid metals and a few silicides on 16 semiconductors, and their difference between two semiconductors under one contact was 0.42 eV off (root mean square), or 0.38 eV without two partly finished cases. Diamond, SiC, GaN and ZnO were then set aside, as their barriers had been 0.6 to 1.2 eV off in separate checks of changing the contact, and on the other eleven it was 0.30 eV off, against 0.58 eV for predicting none, with barriers that were 0.16 eV too low on average, and nearly 0.4 eV on ZnS, ZnTe and CdTe. The difference between two contacts on one III–V crystal was worse than predicting none, and so was that between two nitrides or other such compounds on Si or Ge. On Ge, counting a later comparison, six of the seven contacts that were calculated under 0.35 eV measure 0.49 to 0.60. The ordered alloys, InAs, GaSb, AlSb, AlP, BP, BAs, BeTe, CdSe, the polar faces of CdS, compound contacts on any of these but Si and Ge, hole barriers, interface energies and the effect of changing the face are unchecked.", "properties": {"electron barrier": {"bar": "missed, with an error in a change of 0.42 eV, against a bar of 0.40 and 1.50 for predicting no change, once two partly finished cases are counted", "least_change_taken_as_resolved": "0.45 eV"}}, "failed": {"a barrier's change between two contacts on one III–V crystal": "an error in a change of 0.22 eV, against a bar of 0.40 and 0.17 for predicting no change", "a barrier's change between two nitrides or other such compounds on Si or Ge": "an error in a change of 0.36 eV, against a bar of 0.40 and 0.26 for predicting no change"}}, "notes": ["every interface is clean and at 0 K; the search lets the outer 3 to 4 Å of each crystal mix, which for a reactive metal can take up most or all of the contact, as that may be only 11 Å thick", "the search is short and can miss the lowest arrangement, and the barriers have no image lowering or band bending", "the k-mesh is shifted to leave out the zone's centre, so states at a band's very edge aren't sampled; a negative barrier means that the Fermi level lies in the band, and its size is rough", "VASP supplied the band edges' small steps from the k-mesh to the true extrema, and the spin–orbit shift"], "caution": "Some of these results are doubtful; see the notes after them.", "electron_barrier_eV": -0.08, "hole_barrier_eV": 1.42, "hse06_band_gap_eV": 1.34, "interface_energy_J_per_m2": -1.77, "interface_energy_with_no_reservoir_J_per_m2": 0.51, "values_are": "means over the cells", "cells_without_a_result": 0, "barrier_standard_error_eV": 0.2, "barrier_standard_error_is": "from the difference between a cell's two interfaces", "chemical_potentials_against_the_elements_eV": {"In": -0.38, "P": -0.38, "Pd": -1.44, "Co": -1.44, "O": -0.72}, "cells": [{"contact_face": "(0001)", "contact_strains_percent": [2.4, -1.5], "area_angstrom2": 104.6, "formula": "Co45In48O94P42Pd30", "electron_barrier_eV": 0.0, "hole_barrier_eV": 1.33, "interface_energy_J_per_m2": -1.8, "rough_electron_barriers_at_the_semiconductors_upper_and_lower_faces_from_the_field_in_its_middle_eV": [0.36, -0.36], "depth_of_the_deepest_atom_whose_bonding_differs_from_the_bulks_angstrom": 4.4, "k_mesh": [4, 2, 1], "largest_force_eV_per_angstrom": 0.079, "relaxation_settled": true, "thickest_mixed_layer_angstrom": 1.9, "contact_atoms": 169, "contact_atoms_over_3.6_angstrom_from_the_semiconductors": 109, "structure_from_the_learned_potential": {"lattice_angstrom": [[-8.349, 0.0, 0.0], [-4.174, -12.523, 0.0], [-0.771, 3.476, 38.144]], "species": ["O", "O", "O", "O", "O", "O", "O", "O", "O", "O", "O", "O", "O", "O", "O", "Co", "Co", "Co", "Co", "Co", "Co", "Co", "Co", "Co", "Co", "Co", "Co", "Co", "Co", "Co", "O", "O", "O", "O", "O", "O", "O", "O", "O", "O", "O", "O", "O", "O", "O", "In", "In", "In", "In", "In", "In", "O", "P", "O", "P", "P", "P", "P", "P", "In", "In", "In", "In", "In", "In", "P", "P", "P", "P", "P", "P", "In", "In", "In", "In", "In", "In", "P", "P", "P", "P", "P", "P", "In", "In", "In", "In", "In", "In", "P", "P", "P", "P", "P", "P", "In", "In", "In", "In", "In", "In", "P", "P", "P", "P", "P", "P", "In", "In", "In", "In", "In", "In", "P", "P", "P", "P", "P", "P", "In", "In", "In", "In", "In", "In", "P", "P", "P", "P", "O", "O", "P", "P", "In", "In", "In", "In", "In", "In", "O", "O", "O", "O", "O", "O", "O", "O", "O", "O", "O", "O", "O", "O", "O", "Co", "Co", "Co", "Co", "Co", "Co", "Co", "Co", "Co", "Co", "Co", "Co", "Co", "Co", "Co", "O", "O", "O", "O", "O", "O", "O", "O", "O", "O", "O", "O", "O", "O", "O", "Pd", "Pd", "Pd", "Pd", "Pd", "Pd", "Pd", "Pd", "Pd", "Pd", "Pd", "Pd", "Pd", "Pd", "Pd", "O", "O", "O", "O", "O", "O", "O", "O", "O", "O", "O", "O", "O", "O", "O", "Co", "Co", "Co", "Co", "Co", "Co", "Co", "Co", "Co", "Co", "Co", "Co", "Co", "Co", "Co", "O", "O", "O", "O", "O", "O", "O", "O", "O", "O", "O", "O", "O", "O", "O", "Pd", "Pd", "Pd", "Pd", "Pd", "Pd", "Pd", "Pd", "Pd", "Pd", "Pd", "Pd", "Pd", "Pd", "Pd"], "cartesian_positions_angstrom": [[-3.494, -1.707, -14.164], [-0.67, -1.704, -14.148], [-7.659, -9.217, -14.144], [-10.438, -9.25, -14.15], [-6.266, -1.719, -14.13], [-2.07, -4.274, -14.119], [-4.866, -9.209, -14.141], [-4.867, -4.239, -14.097], [-9.037, -11.754, -14.127], [-3.49, -6.73, -14.091], [-6.258, -11.775, -14.128], [-9.016, -6.721, -14.081], [-11.844, -11.746, -14.115], [-7.641, -4.25, -14.068], [-6.245, -6.733, -14.047], [-2.083, -2.577, -13.282], [-6.262, -10.082, -13.253], [-9.035, -10.096, -13.223], [-4.859, -2.566, -13.202], [-10.426, -7.6, -13.194], [-3.496, -10.087, -13.21], [-7.662, -2.565, -13.178], [-3.466, -5.068, -13.168], [-10.438, -12.605, -13.181], [-7.657, -12.605, -13.173], [-6.247, -5.068, -13.126], [-7.64, -7.606, -13.128], [-4.865, -7.615, -13.118], [-4.866, -12.601, -13.156], [-9.033, -5.071, -13.109], [-3.448, -3.361, -12.224], [-2.092, -0.963, -12.25], [-2.085, -5.97, -12.207], [-10.45, -10.901, -12.24], [-6.257, -8.495, -12.191], [-6.253, -3.341, -12.173], [-9.082, -8.498, -12.181], [-9.086, -3.346, -12.174], [-4.894, -0.96, -12.19], [-7.622, -10.923, -12.202], [-7.617, -0.959, -12.169], [-4.913, -10.916, -12.179], [-7.611, -5.956, -12.104], [-3.427, -8.462, -12.164], [-4.838, -6.004, -11.993], [-10.372, -9.512, -10.684], [-2.133, -2.254, -10.59], [-6.233, -1.818, -10.585], [-3.13, -6.15, -10.426], [-6.32, -10.505, -10.517], [-6.478, -6.167, -10.341], [-9.705, -11.116, -9.48], [-2.444, -4.187, -9.035], [-9.34, -4.727, -8.733], [-6.41, -8.373, -9.005], [-2.005, -0.067, -9.009], [-6.165, -4.026, -8.981], [-10.21, -12.472, -8.833], [-10.662, -7.983, -8.811], [-8.454, -8.328, -7.437], [-7.992, -4.177, -7.226], [-4.376, -8.384, -7.384], [-4.249, -4.153, -7.283], [-3.984, -0.064, -7.359], [0.077, 0.042, -7.524], [-8.325, -6.297, -5.886], [-8.341, -2.024, -5.957], [-4.203, -6.29, -5.915], [-4.16, -2.091, -5.853], [-8.349, -10.432, -5.962], [-4.191, -10.46, -5.944], [-6.262, -10.436, -4.428], [-6.262, -6.262, -4.428], [-10.436, -10.436, -4.428], [-2.087, -6.262, -4.428], [-2.087, -2.087, -4.428], [-6.262, -2.087, -4.428], [-6.262, -8.349, -2.952], [-6.262, -4.174, -2.952], [-10.436, -8.349, -2.952], [-2.087, -4.174, -2.952], [-6.262, -12.524, -2.952], [-10.436, -12.524, -2.952], [0.0, 0.0, -1.476], [-4.174, -8.349, -1.476], [-4.174, 0.0, -1.476], [-8.349, -8.349, -1.476], [-8.349, -4.174, -1.476], [-4.174, -4.174, -1.476], [-4.174, -10.436, 0.0], [-4.174, -6.262, 0.0], [-8.349, -10.436, 0.0], [-8.349, -6.262, 0.0], [-8.349, -2.087, 0.0], [-4.174, -2.087, 0.0], [-6.262, -2.087, 1.476], [-10.436, -10.436, 1.476], [-2.087, -2.087, 1.476], [-6.262, -10.436, 1.476], [-6.262, -6.262, 1.476], [-2.087, -6.262, 1.476], [-10.436, -12.524, 2.952], [-10.436, -8.349, 2.952], [-6.262, -12.524, 2.952], [-6.262, -8.349, 2.952], [-6.262, -4.174, 2.952], [-2.087, -4.174, 2.952], [-4.174, -4.174, 4.428], [-4.174, 0.0, 4.428], [-8.349, -4.174, 4.428], [0.0, 0.0, 4.428], [-4.174, -8.349, 4.428], [-8.349, -8.349, 4.428], [-4.18, -2.095, 5.916], [-8.27, -10.438, 5.928], [-8.387, -2.091, 5.876], [-4.21, -10.437, 5.916], [-4.217, -6.264, 5.972], [-8.322, -6.254, 5.92], [-2.08, -5.832, 7.279], [-2.083, -1.947, 7.369], [-6.303, -6.337, 7.499], [-6.314, -2.226, 7.308], [-10.421, -10.135, 7.223], [-6.226, -10.406, 7.5], [-2.123, -3.916, 8.953], [-6.39, -4.233, 8.938], [-2.055, 0.008, 8.974], [-6.284, -8.394, 9.037], [-10.479, -11.513, 8.824], [-10.056, -7.016, 8.957], [-10.38, -8.548, 9.207], [-6.279, -0.526, 9.171], [-4.313, -3.786, 10.342], [-4.012, -0.864, 10.402], [-8.434, -4.188, 10.54], [-8.429, -0.536, 10.584], [-4.229, -8.424, 10.593], [-8.302, -8.94, 10.628], [-8.421, -2.389, 12.072], [-9.75, -4.854, 12.16], [-2.899, -2.341, 12.191], [-7.077, -4.855, 12.164], [-4.239, -4.827, 12.166], [-8.404, -7.43, 12.191], [-7.069, -9.864, 12.191], [-5.6, -2.391, 12.209], [-2.898, -7.413, 12.211], [-5.572, -7.419, 12.21], [-4.238, -9.845, 12.216], [-5.583, -12.414, 12.233], [-9.754, -9.874, 12.224], [-11.248, -12.391, 12.24], [-8.402, -12.4, 12.233], [-5.632, -5.724, 13.132], [-2.845, -5.722, 13.13], [-1.468, -3.215, 13.154], [-7.012, -3.22, 13.161], [-11.189, -10.727, 13.172], [-5.629, -10.729, 13.169], [-5.639, -0.729, 13.183], [-9.814, -8.237, 13.19], [-8.413, -5.727, 13.182], [-4.243, -3.204, 13.22], [-8.411, -10.73, 13.21], [-7.004, -8.231, 13.201], [-2.837, -0.72, 13.215], [-8.411, -0.706, 13.282], [-4.235, -8.218, 13.284], [-8.422, -4.066, 14.106], [-2.825, -4.076, 14.109], [-5.652, -4.082, 14.115], [-9.824, -6.571, 14.105], [-7.0, -6.571, 14.109], [-4.237, -6.518, 14.116], [-9.816, -11.595, 14.129], [-7.006, -1.586, 14.145], [-4.242, -11.56, 14.141], [-6.998, -11.587, 14.136], [-4.243, -1.55, 14.15], [-1.465, -1.591, 14.151], [-8.409, -9.074, 14.141], [-11.173, -9.094, 14.156], [-5.644, -9.098, 14.154], [-4.243, -1.56, 16.143], [-1.461, -1.58, 16.145], [-7.014, -1.576, 16.142], [-5.643, -4.071, 16.12], [-2.838, -4.07, 16.116], [-8.417, -4.067, 16.116], [-7.014, -6.57, 16.112], [-4.239, -6.545, 16.117], [-9.814, -6.57, 16.108], [-8.413, -9.077, 16.13], [-5.638, -9.088, 16.139], [-11.185, -9.086, 16.139], [-9.812, -11.59, 16.128], [-7.012, -11.587, 16.132], [-4.24, -11.576, 16.14], [-4.242, -1.566, 18.138], [-1.455, -1.565, 18.142], [-7.025, -1.564, 18.143], [-5.633, -4.06, 18.124], [-2.85, -4.061, 18.12], [-8.414, -4.06, 18.122], [-7.024, -6.568, 18.114], [-4.241, -6.569, 18.115], [-9.807, -6.57, 18.111], [-8.416, -9.076, 18.121], [-5.63, -9.075, 18.129], [-11.2, -9.075, 18.13], [-9.809, -11.586, 18.128], [-7.022, -11.586, 18.128], [-4.24, -11.585, 18.133], [-8.416, -12.436, 19.081], [-5.632, -12.435, 19.087], [-11.199, -12.435, 19.089], [-5.634, -2.416, 19.093], [-2.849, -2.417, 19.088], [-8.415, -2.416, 19.095], [-7.025, -4.916, 19.073], [-4.242, -4.917, 19.07], [-9.807, -4.917, 19.069], [-8.416, -7.422, 19.066], [-5.633, -7.421, 19.07], [-2.85, -7.421, 19.069], [-9.808, -9.928, 19.073], [-7.024, -9.928, 19.072], [-4.241, -9.927, 19.079], [-8.414, -10.78, 20.016], [-5.634, -10.779, 20.023], [-11.196, -10.778, 20.029], [-5.63, -0.76, 20.042], [-2.849, -0.762, 20.035], [-8.414, -0.76, 20.051], [-7.023, -3.271, 20.052], [-4.239, -3.271, 20.04], [-1.458, -3.272, 20.043], [-8.416, -5.771, 20.015], [-5.632, -5.77, 20.017], [-2.848, -5.769, 20.014], [-9.806, -8.271, 20.02], [-7.025, -8.272, 20.021], [-4.24, -8.27, 20.025], [-4.246, -3.265, 22.043], [-1.45, -3.26, 22.049], [-7.02, -3.265, 22.063], [-5.633, -5.751, 22.01], [-2.853, -5.771, 22.004], [-8.422, -5.755, 22.009], [-7.026, -8.287, 22.016], [-4.252, -8.27, 22.024], [-9.806, -8.275, 22.017], [-8.426, -10.768, 22.0], [-5.624, -10.767, 22.011], [-11.203, -10.771, 22.02], [-5.633, -0.765, 22.04], [-2.844, -0.783, 22.027], [-8.412, -0.77, 22.056]]}, "structure_relaxed_in_r2scan": {"lattice_angstrom": [[-8.349, 0.0, 0.0], [-4.174, -12.523, 0.0], [-0.753, 3.476, 38.207]], "species": ["O", "O", "O", "O", "O", "O", "O", "O", "O", "O", "O", "O", "O", "O", "O", "Co", "Co", "Co", "Co", "Co", "Co", "Co", "Co", "Co", "Co", "Co", "Co", "Co", "Co", "Co", "O", "O", "O", "O", "O", "O", "O", "O", "O", "O", "O", "O", "O", "O", "O", "In", "In", "In", "In", "In", "In", "O", "P", "O", "P", "P", "P", "P", "P", "In", "In", "In", "In", "In", "In", "P", "P", "P", "P", "P", "P", "In", "In", "In", "In", "In", "In", "P", "P", "P", "P", "P", "P", "In", "In", "In", "In", "In", "In", "P", "P", "P", "P", "P", "P", "In", "In", "In", "In", "In", "In", "P", "P", "P", "P", "P", "P", "In", "In", "In", "In", "In", "In", "P", "P", "P", "P", "P", "P", "In", "In", "In", "In", "In", "In", "P", "P", "P", "P", "O", "O", "P", "P", "In", "In", "In", "In", "In", "In", "O", "O", "O", "O", "O", "O", "O", "O", "O", "O", "O", "O", "O", "O", "O", "Co", "Co", "Co", "Co", "Co", "Co", "Co", "Co", "Co", "Co", "Co", "Co", "Co", "Co", "Co", "O", "O", "O", "O", "O", "O", "O", "O", "O", "O", "O", "O", "O", "O", "O", "Pd", "Pd", "Pd", "Pd", "Pd", "Pd", "Pd", "Pd", "Pd", "Pd", "Pd", "Pd", "Pd", "Pd", "Pd", "O", "O", "O", "O", "O", "O", "O", "O", "O", "O", "O", "O", "O", "O", "O", "Co", "Co", "Co", "Co", "Co", "Co", "Co", "Co", "Co", "Co", "Co", "Co", "Co", "Co", "Co", "O", "O", "O", "O", "O", "O", "O", "O", "O", "O", "O", "O", "O", "O", "O", "Pd", "Pd", "Pd", "Pd", "Pd", "Pd", "Pd", "Pd", "Pd", "Pd", "Pd", "Pd", "Pd", "Pd", "Pd"], "cartesian_positions_angstrom": [[-3.503, -1.698, -14.191], [-0.68, -1.694, -14.176], [-7.666, -9.21, -14.17], [-10.445, -9.241, -14.172], [-6.276, -1.711, -14.161], [-2.081, -4.263, -14.142], [-4.874, -9.208, -14.169], [-4.876, -4.232, -14.125], [-9.045, -11.746, -14.151], [-3.5, -6.718, -14.112], [-6.267, -11.767, -14.154], [-9.026, -6.706, -14.1], [-11.85, -11.74, -14.14], [-7.662, -4.239, -14.102], [-6.254, -6.725, -14.079], [-2.094, -2.565, -13.3], [-6.27, -10.073, -13.27], [-9.043, -10.083, -13.239], [-4.869, -2.557, -13.227], [-10.435, -7.587, -13.208], [-3.501, -10.077, -13.228], [-7.67, -2.555, -13.205], [-3.479, -5.055, -13.185], [-10.446, -12.594, -13.202], [-7.668, -12.596, -13.193], [-6.257, -5.059, -13.154], [-7.648, -7.598, -13.151], [-4.875, -7.611, -13.144], [-4.873, -12.591, -13.177], [-9.047, -5.059, -13.122], [-3.457, -3.347, -12.226], [-2.102, -0.956, -12.263], [-2.103, -5.958, -12.202], [-10.456, -10.888, -12.246], [-6.266, -8.485, -12.209], [-6.264, -3.331, -12.194], [-9.09, -8.492, -12.188], [-9.096, -3.329, -12.18], [-4.907, -0.958, -12.194], [-7.629, -10.914, -12.203], [-7.622, -0.956, -12.173], [-4.919, -10.906, -12.187], [-7.618, -5.948, -12.118], [-3.432, -8.456, -12.168], [-4.864, -6.009, -11.999], [-10.377, -9.495, -10.687], [-2.105, -2.264, -10.618], [-6.239, -1.81, -10.621], [-3.206, -6.17, -10.446], [-6.311, -10.486, -10.542], [-6.475, -6.157, -10.367], [-9.798, -11.093, -9.432], [-2.438, -4.211, -9.07], [-9.339, -4.734, -8.74], [-6.388, -8.363, -9.022], [-1.987, -0.076, -9.043], [-6.15, -3.998, -9.003], [-10.201, -12.495, -8.84], [-10.612, -7.948, -8.802], [-8.424, -8.346, -7.441], [-7.973, -4.186, -7.246], [-4.344, -8.38, -7.405], [-4.229, -4.162, -7.291], [-3.953, -0.072, -7.375], [0.081, 0.023, -7.51], [-8.323, -6.297, -5.89], [-8.346, -2.042, -5.95], [-4.203, -6.291, -5.908], [-4.161, -2.091, -5.856], [-8.347, -10.45, -5.957], [-4.188, -10.459, -5.944], [-6.262, -10.436, -4.428], [-6.262, -6.262, -4.428], [-10.436, -10.436, -4.428], [-2.087, -6.262, -4.428], [-2.087, -2.087, -4.428], [-6.262, -2.087, -4.428], [-6.262, -8.349, -2.952], [-6.262, -4.174, -2.952], [-10.436, -8.349, -2.952], [-2.087, -4.174, -2.952], [-6.262, -12.524, -2.952], [-10.436, -12.524, -2.952], [0.0, 0.0, -1.476], [-4.174, -8.349, -1.476], [-4.174, 0.0, -1.476], [-8.349, -8.349, -1.476], [-8.349, -4.174, -1.476], [-4.174, -4.174, -1.476], [-4.174, -10.436, 0.0], [-4.174, -6.262, 0.0], [-8.349, -10.436, 0.0], [-8.349, -6.262, 0.0], [-8.349, -2.087, 0.0], [-4.174, -2.087, 0.0], [-6.262, -2.087, 1.476], [-10.436, -10.436, 1.476], [-2.087, -2.087, 1.476], [-6.262, -10.436, 1.476], [-6.262, -6.262, 1.476], [-2.087, -6.262, 1.476], [-10.436, -12.524, 2.952], [-10.436, -8.349, 2.952], [-6.262, -12.524, 2.952], [-6.262, -8.349, 2.952], [-6.262, -4.174, 2.952], [-2.087, -4.174, 2.952], [-4.174, -4.174, 4.428], [-4.174, 0.0, 4.428], [-8.349, -4.174, 4.428], [0.0, 0.0, 4.428], [-4.174, -8.349, 4.428], [-8.349, -8.349, 4.428], [-4.199, -2.09, 5.916], [-8.273, -10.44, 5.923], [-8.395, -2.085, 5.865], [-4.226, -10.423, 5.865], [-4.204, -6.269, 5.966], [-8.304, -6.264, 5.889], [-2.045, -5.817, 7.26], [-2.091, -1.943, 7.396], [-6.307, -6.307, 7.521], [-6.337, -2.191, 7.357], [-10.444, -10.082, 7.173], [-6.203, -10.411, 7.506], [-2.074, -3.956, 8.931], [-6.34, -4.216, 8.95], [-2.106, 0.039, 8.979], [-6.278, -8.391, 9.04], [-10.956, -11.408, 8.711], [-9.967, -7.024, 8.917], [-10.36, -8.529, 9.186], [-6.404, -0.362, 9.131], [-4.235, -3.61, 10.343], [-4.164, -0.819, 10.288], [-8.406, -4.211, 10.525], [-8.475, -0.575, 10.588], [-4.205, -8.41, 10.583], [-8.297, -8.97, 10.612], [-8.418, -2.407, 12.082], [-9.73, -4.867, 12.172], [-2.846, -2.395, 12.251], [-7.075, -4.866, 12.176], [-4.227, -4.824, 12.159], [-8.397, -7.452, 12.178], [-7.066, -9.88, 12.187], [-5.612, -2.399, 12.248], [-2.889, -7.424, 12.202], [-5.565, -7.428, 12.203], [-4.229, -9.855, 12.2], [-5.576, -12.434, 12.24], [-9.74, -9.893, 12.211], [-11.244, -12.411, 12.242], [-8.399, -12.43, 12.223], [-5.62, -5.732, 13.132], [-2.835, -5.733, 13.131], [-1.456, -3.234, 13.19], [-7.005, -3.232, 13.188], [-11.179, -10.743, 13.174], [-5.622, -10.743, 13.169], [-5.633, -0.745, 13.201], [-9.803, -8.254, 13.19], [-8.402, -5.743, 13.191], [-4.231, -3.221, 13.237], [-8.405, -10.752, 13.209], [-6.997, -8.246, 13.198], [-2.831, -0.748, 13.215], [-8.403, -0.721, 13.29], [-4.227, -8.23, 13.274], [-8.404, -4.1, 14.139], [-2.816, -4.103, 14.137], [-5.647, -4.101, 14.134], [-9.816, -6.59, 14.114], [-6.988, -6.589, 14.117], [-4.228, -6.533, 14.121], [-9.81, -11.6, 14.14], [-7.004, -1.596, 14.17], [-4.235, -11.569, 14.152], [-6.991, -11.599, 14.14], [-4.234, -1.563, 14.168], [-1.455, -1.603, 14.174], [-8.402, -9.085, 14.148], [-11.168, -9.103, 14.16], [-5.634, -9.11, 14.158], [-4.235, -1.563, 16.16], [-1.457, -1.588, 16.165], [-7.01, -1.582, 16.164], [-5.638, -4.082, 16.139], [-2.83, -4.083, 16.139], [-8.406, -4.087, 16.14], [-7.004, -6.58, 16.125], [-4.232, -6.549, 16.128], [-9.809, -6.581, 16.122], [-8.407, -9.08, 16.14], [-5.633, -9.097, 16.148], [-11.179, -9.09, 16.148], [-9.808, -11.594, 16.141], [-7.006, -11.591, 16.141], [-4.236, -11.58, 16.152], [-4.238, -1.568, 18.158], [-1.452, -1.568, 18.162], [-7.021, -1.567, 18.163], [-5.629, -4.062, 18.145], [-2.844, -4.062, 18.144], [-8.41, -4.062, 18.147], [-7.02, -6.569, 18.13], [-4.236, -6.569, 18.131], [-9.802, -6.57, 18.128], [-8.412, -9.076, 18.137], [-5.626, -9.076, 18.142], [-11.195, -9.076, 18.143], [-9.805, -11.588, 18.143], [-7.019, -11.588, 18.142], [-4.236, -11.587, 18.15], [-8.412, -12.435, 19.1], [-5.628, -12.435, 19.105], [-11.194, -12.435, 19.108], [-5.629, -2.416, 19.115], [-2.845, -2.417, 19.112], [-8.411, -2.416, 19.118], [-7.02, -4.916, 19.096], [-4.236, -4.917, 19.094], [-9.802, -4.917, 19.095], [-8.412, -7.421, 19.086], [-5.628, -7.421, 19.088], [-2.845, -7.42, 19.089], [-9.803, -9.928, 19.092], [-7.02, -9.928, 19.09], [-4.236, -9.927, 19.097], [-8.411, -10.778, 20.039], [-5.63, -10.778, 20.045], [-11.193, -10.777, 20.051], [-5.627, -0.759, 20.067], [-2.847, -0.759, 20.061], [-8.412, -0.758, 20.074], [-7.019, -3.27, 20.076], [-4.236, -3.27, 20.068], [-1.454, -3.27, 20.072], [-8.411, -5.771, 20.043], [-5.628, -5.77, 20.043], [-2.845, -5.77, 20.042], [-9.802, -8.27, 20.045], [-7.021, -8.271, 20.043], [-4.237, -8.269, 20.049], [-4.242, -3.257, 22.074], [-1.445, -3.25, 22.082], [-7.015, -3.259, 22.091], [-5.626, -5.751, 22.038], [-2.846, -5.766, 22.037], [-8.416, -5.75, 22.038], [-7.021, -8.283, 22.043], [-4.246, -8.266, 22.051], [-9.8, -8.269, 22.044], [-8.422, -10.76, 22.027], [-5.619, -10.758, 22.036], [-11.198, -10.765, 22.045], [-5.628, -0.758, 22.067], [-2.843, -0.776, 22.057], [-8.418, -0.76, 22.081]]}}, {"contact_face": "(0001)", "contact_strains_percent": [4.5, 0.5], "area_angstrom2": 87.1, "formula": "Co36In45O76P40Pd24", "electron_barrier_eV": -0.17, "hole_barrier_eV": 1.5, "interface_energy_J_per_m2": -1.74, "rough_electron_barriers_at_the_semiconductors_upper_and_lower_faces_from_the_field_in_its_middle_eV": [-0.01, -0.32], "depth_of_the_deepest_atom_whose_bonding_differs_from_the_bulks_angstrom": 4.6, "k_mesh": [6, 2, 1], "largest_force_eV_per_angstrom": 0.107, "relaxation_settled": true, "thickest_mixed_layer_angstrom": 1.8, "contact_atoms": 136, "contact_atoms_over_3.6_angstrom_from_the_semiconductors": 83, "structure_from_the_learned_potential": {"lattice_angstrom": [[4.174, 4.174, 0.0], [-12.523, 8.349, 0.0], [-0.727, 1.875, 40.961]], "species": ["O", "O", "O", "O", "O", "O", "O", "O", "O", "O", "O", "O", "Co", "Co", "Co", "Co", "Co", "Co", "Co", "Co", "Co", "Co", "Co", "Co", "O", "O", "O", "O", "O", "O", "O", "O", "O", "O", "O", "O", "In", "In", "In", "In", "In", "O", "P", "P", "P", "P", "O", "P", "In", "In", "In", "In", "In", "P", "P", "P", "P", "P", "In", "In", "In", "In", "In", "P", "P", "P", "P", "P", "In", "In", "In", "In", "In", "P", "P", "P", "P", "P", "In", "In", "In", "In", "In", "P", "P", "P", "P", "P", "In", "In", "In", "In", "In", "P", "P", "P", "P", "P", "In", "In", "In", "In", "In", "P", "P", "P", "P", "P", "In", "In", "In", "In", "In", "P", "P", "P", "P", "P", "O", "O", "In", "In", "In", "In", "In", "O", "O", "O", "O", "O", "O", "O", "O", "O", "O", "O", "O", "Co", "Co", "Co", "Co", "Co", "Co", "Co", "Co", "Co", "Co", "Co", "Co", "O", "O", "O", "O", "O", "O", "O", "O", "O", "O", "O", "O", "Pd", "Pd", "Pd", "Pd", "Pd", "Pd", "Pd", "Pd", "Pd", "Pd", "Pd", "Pd", "O", "O", "O", "O", "O", "O", "O", "O", "O", "O", "O", "O", "Co", "Co", "Co", "Co", "Co", "Co", "Co", "Co", "Co", "Co", "Co", "Co", "O", "O", "O", "O", "O", "O", "O", "O", "O", "O", "O", "O", "Pd", "Pd", "Pd", "Pd", "Pd", "Pd", "Pd", "Pd", "Pd", "Pd", "Pd", "Pd"], "cartesian_positions_angstrom": [[-7.952, 6.191, -17.101], [-5.132, 5.501, -17.096], [-8.628, 9.005, -17.07], [-5.81, 8.29, -17.067], [-2.347, 4.802, -17.043], [-3.037, 7.525, -17.054], [-6.534, 11.082, -17.039], [1.11, 1.356, -17.015], [-0.28, 6.852, -17.011], [-1.681, 2.026, -16.994], [3.205, 3.441, -17.0], [0.458, 4.109, -16.985], [-6.758, 5.029, -16.244], [-3.97, 4.341, -16.191], [-7.438, 7.794, -16.196], [-0.482, 0.883, -16.111], [-8.145, 10.593, -16.127], [-10.214, 8.526, -16.125], [-1.188, 3.64, -16.105], [-5.361, 9.903, -16.13], [-4.675, 7.079, -16.129], [0.89, 5.731, -16.058], [-1.909, 6.382, -16.069], [1.617, 2.923, -16.051], [-4.176, 8.723, -15.261], [-6.315, 6.597, -15.253], [-7.004, 9.386, -15.188], [-3.526, 5.88, -15.174], [-9.026, 7.407, -15.178], [-11.842, 8.044, -15.139], [-2.833, 3.216, -15.12], [-9.69, 10.065, -15.118], [-0.001, 2.526, -15.098], [-0.708, 5.196, -15.1], [-5.623, 3.883, -15.055], [2.052, 4.48, -14.903], [-8.264, 8.748, -13.593], [-7.135, 4.843, -13.593], [0.251, 4.144, -13.488], [-3.884, 4.172, -13.476], [3.839, 4.301, -13.363], [-4.096, 7.524, -12.602], [-7.877, 6.683, -12.075], [0.079, 6.227, -11.946], [-0.094, 2.16, -11.884], [-8.601, 10.578, -11.876], [-9.402, 6.313, -11.854], [-4.065, 6.173, -11.824], [-1.961, 6.168, -10.372], [-2.14, 2.099, -10.336], [1.927, 2.078, -10.331], [-6.593, 10.443, -10.283], [-6.127, 6.241, -10.261], [-2.064, 8.284, -8.898], [2.069, 4.172, -8.883], [-10.461, 8.357, -8.87], [-6.239, 8.368, -8.852], [-2.057, 4.143, -8.842], [-0.023, -0.002, -7.374], [-4.14, 8.363, -7.387], [-8.347, 8.338, -7.387], [0.014, 4.171, -7.352], [-4.17, 4.176, -7.385], [0.001, 2.076, -5.903], [-8.343, 6.263, -5.913], [-8.352, 10.428, -5.919], [0.002, 6.266, -5.907], [-4.176, 6.268, -5.922], [-6.262, 10.436, -4.428], [-2.087, 6.262, -4.428], [-6.262, 6.262, -4.428], [2.087, 2.087, -4.428], [-2.087, 2.087, -4.428], [-10.436, 8.349, -2.952], [-6.262, 4.174, -2.952], [-6.262, 8.349, -2.952], [2.087, 4.174, -2.952], [-2.087, 4.174, -2.952], [-4.174, 8.349, -1.476], [0.0, 4.174, -1.476], [-4.174, 4.174, -1.476], [-8.349, 8.349, -1.476], [0.0, 0.0, -1.476], [-8.349, 6.262, 0.0], [0.0, 6.262, 0.0], [-4.174, 6.262, 0.0], [-8.349, 10.436, 0.0], [0.0, 2.087, 0.0], [-2.087, 6.262, 1.476], [2.087, 2.087, 1.476], [-2.087, 2.087, 1.476], [-6.262, 6.262, 1.476], [-6.262, 10.436, 1.476], [-6.262, 4.174, 2.952], [2.087, 4.174, 2.952], [-2.087, 4.174, 2.952], [-6.262, 8.349, 2.952], [-10.436, 8.349, 2.952], [0.0, 4.174, 4.428], [-8.349, 8.349, 4.428], [0.0, 0.0, 4.428], [-4.174, 4.174, 4.428], [-4.174, 8.349, 4.428], [-0.075, 6.227, 5.876], [-8.419, 10.454, 5.886], [0.044, 2.096, 5.906], [-4.169, 6.27, 5.934], [-8.364, 6.259, 5.97], [2.087, 2.129, 7.449], [-6.243, 6.369, 7.43], [-6.369, 10.458, 7.352], [-2.127, 2.049, 7.202], [-2.111, 6.164, 7.434], [-5.791, 4.149, 8.742], [-2.029, 3.966, 8.819], [2.427, 4.284, 8.837], [-10.363, 8.362, 8.887], [-6.338, 8.462, 8.943], [-0.613, 3.526, 9.379], [-4.998, 8.894, 9.657], [-12.312, 8.551, 10.457], [-3.91, 3.751, 10.527], [-8.448, 8.156, 10.55], [-3.159, 8.504, 10.603], [0.736, 4.541, 10.626], [-2.972, 2.256, 12.074], [-1.442, 7.231, 12.125], [-0.081, 1.549, 12.135], [-7.779, 11.4, 12.128], [-6.415, 5.715, 12.158], [-9.072, 6.565, 12.172], [-0.724, 4.424, 12.176], [-3.612, 5.055, 12.172], [-9.776, 9.237, 12.19], [1.977, 3.708, 12.18], [-7.102, 8.574, 12.207], [-4.236, 7.878, 12.224], [-6.575, 10.207, 13.096], [-5.906, 7.399, 13.114], [-9.351, 10.875, 13.125], [-1.707, 1.127, 13.137], [-2.398, 3.913, 13.138], [-0.331, 6.008, 13.162], [-3.101, 6.693, 13.153], [-5.201, 4.618, 13.166], [-11.426, 8.783, 13.171], [0.393, 3.208, 13.173], [-7.98, 5.332, 13.191], [-8.654, 8.11, 13.244], [-1.232, 2.736, 14.048], [-5.446, 9.023, 14.043], [-1.935, 5.511, 14.064], [3.629, 4.153, 14.062], [-4.002, 3.447, 14.069], [-4.72, 6.239, 14.057], [0.853, 4.837, 14.077], [1.575, 2.04, 14.07], [-8.17, 9.765, 14.069], [-10.284, 7.606, 14.082], [-2.632, 8.293, 14.084], [-7.463, 6.921, 14.091], [-2.625, 8.294, 16.076], [-4.008, 3.443, 16.073], [-4.712, 6.231, 16.06], [-1.934, 5.516, 16.072], [0.849, 4.836, 16.079], [3.623, 4.154, 16.066], [-10.287, 7.61, 16.071], [-1.237, 2.744, 16.064], [1.556, 2.051, 16.069], [-8.184, 9.742, 16.064], [-5.43, 9.012, 16.049], [-7.472, 6.917, 16.075], [-2.622, 8.31, 18.066], [-4.02, 3.444, 18.074], [-4.713, 6.223, 18.059], [-1.932, 5.532, 18.073], [0.844, 4.844, 18.076], [3.626, 4.152, 18.063], [-10.284, 7.625, 18.061], [-1.243, 2.756, 18.071], [1.538, 2.063, 18.066], [-8.199, 9.714, 18.056], [-5.409, 9.011, 18.047], [-7.497, 6.921, 18.06], [-6.328, 5.751, 18.991], [-3.546, 5.056, 19.003], [-4.24, 7.839, 18.984], [-1.457, 7.144, 19.006], [-2.852, 2.277, 19.012], [-0.072, 1.585, 19.002], [-9.812, 9.238, 18.986], [-0.766, 4.364, 19.011], [2.016, 3.672, 19.001], [-7.724, 11.325, 18.988], [-9.113, 6.449, 18.982], [-7.025, 8.539, 18.977], [-5.855, 7.369, 19.902], [-3.073, 6.67, 19.927], [-7.942, 5.278, 19.915], [-5.159, 4.584, 19.937], [-2.377, 3.891, 19.947], [0.408, 3.194, 19.94], [-9.333, 10.848, 19.915], [-0.288, 5.975, 19.951], [-1.678, 1.106, 19.943], [-11.421, 8.761, 19.922], [-8.637, 8.064, 19.9], [-6.55, 10.151, 19.908], [-3.07, 6.674, 21.919], [-0.279, 5.978, 21.955], [-5.168, 4.561, 21.939], [-2.394, 3.894, 21.951], [0.392, 3.211, 21.938], [-9.348, 10.865, 21.903], [-6.543, 10.16, 21.901], [-1.687, 1.12, 21.947], [-11.428, 8.768, 21.922], [-8.661, 8.062, 21.881], [-5.857, 7.375, 21.885], [-7.938, 5.246, 21.91]]}, "structure_relaxed_in_r2scan": {"lattice_angstrom": [[4.174, 4.174, 0.0], [-12.523, 8.349, 0.0], [-0.729, 1.9, 40.983]], "species": ["O", "O", "O", "O", "O", "O", "O", "O", "O", "O", "O", "O", "Co", "Co", "Co", "Co", "Co", "Co", "Co", "Co", "Co", "Co", "Co", "Co", "O", "O", "O", "O", "O", "O", "O", "O", "O", "O", "O", "O", "In", "In", "In", "In", "In", "O", "P", "P", "P", "P", "O", "P", "In", "In", "In", "In", "In", "P", "P", "P", "P", "P", "In", "In", "In", "In", "In", "P", "P", "P", "P", "P", "In", "In", "In", "In", "In", "P", "P", "P", "P", "P", "In", "In", "In", "In", "In", "P", "P", "P", "P", "P", "In", "In", "In", "In", "In", "P", "P", "P", "P", "P", "In", "In", "In", "In", "In", "P", "P", "P", "P", "P", "In", "In", "In", "In", "In", "P", "P", "P", "P", "P", "O", "O", "In", "In", "In", "In", "In", "O", "O", "O", "O", "O", "O", "O", "O", "O", "O", "O", "O", "Co", "Co", "Co", "Co", "Co", "Co", "Co", "Co", "Co", "Co", "Co", "Co", "O", "O", "O", "O", "O", "O", "O", "O", "O", "O", "O", "O", "Pd", "Pd", "Pd", "Pd", "Pd", "Pd", "Pd", "Pd", "Pd", "Pd", "Pd", "Pd", "O", "O", "O", "O", "O", "O", "O", "O", "O", "O", "O", "O", "Co", "Co", "Co", "Co", "Co", "Co", "Co", "Co", "Co", "Co", "Co", "Co", "O", "O", "O", "O", "O", "O", "O", "O", "O", "O", "O", "O", "Pd", "Pd", "Pd", "Pd", "Pd", "Pd", "Pd", "Pd", "Pd", "Pd", "Pd", "Pd"], "cartesian_positions_angstrom": [[-7.95, 6.174, -17.111], [-5.133, 5.482, -17.103], [-8.622, 8.988, -17.084], [-5.811, 8.271, -17.076], [-2.342, 4.79, -17.057], [-3.035, 7.512, -17.059], [-6.534, 11.066, -17.049], [1.118, 1.345, -17.036], [-0.283, 6.842, -17.021], [-1.678, 2.011, -17.007], [3.204, 3.429, -17.009], [0.465, 4.096, -16.997], [-6.756, 5.015, -16.245], [-3.966, 4.327, -16.199], [-7.439, 7.781, -16.2], [-0.478, 0.874, -16.125], [-8.146, 10.58, -16.133], [-10.215, 8.515, -16.136], [-1.184, 3.626, -16.115], [-5.362, 9.888, -16.134], [-4.676, 7.063, -16.138], [0.894, 5.718, -16.067], [-1.908, 6.368, -16.073], [1.614, 2.91, -16.058], [-4.181, 8.71, -15.243], [-6.316, 6.58, -15.233], [-7.011, 9.369, -15.179], [-3.526, 5.859, -15.162], [-9.031, 7.397, -15.174], [-11.848, 8.035, -15.133], [-2.825, 3.205, -15.118], [-9.688, 10.046, -15.106], [-0.005, 2.514, -15.095], [-0.706, 5.174, -15.098], [-5.618, 3.871, -15.028], [2.038, 4.459, -14.871], [-8.311, 8.768, -13.623], [-7.112, 4.875, -13.618], [0.256, 4.144, -13.489], [-3.887, 4.19, -13.508], [3.782, 4.322, -13.395], [-4.025, 7.549, -12.571], [-7.88, 6.696, -12.098], [0.068, 6.256, -11.958], [-0.103, 2.166, -11.884], [-8.593, 10.594, -11.883], [-9.38, 6.294, -11.805], [-4.052, 6.178, -11.838], [-1.955, 6.175, -10.373], [-2.147, 2.102, -10.346], [1.925, 2.081, -10.351], [-6.611, 10.457, -10.283], [-6.132, 6.272, -10.283], [-2.073, 8.308, -8.899], [2.064, 4.174, -8.874], [-10.46, 8.366, -8.859], [-6.24, 8.383, -8.841], [-2.064, 4.151, -8.831], [-0.027, 0.003, -7.38], [-4.141, 8.371, -7.384], [-8.345, 8.34, -7.384], [0.012, 4.171, -7.356], [-4.178, 4.184, -7.39], [-0.0, 2.08, -5.895], [-8.344, 6.27, -5.9], [-8.354, 10.434, -5.912], [0.0, 6.271, -5.902], [-4.177, 6.273, -5.912], [-6.262, 10.436, -4.428], [-2.087, 6.262, -4.428], [-6.262, 6.262, -4.428], [2.087, 2.087, -4.428], [-2.087, 2.087, -4.428], [-10.436, 8.349, -2.952], [-6.262, 4.174, -2.952], [-6.262, 8.349, -2.952], [2.087, 4.174, -2.952], [-2.087, 4.174, -2.952], [-4.174, 8.349, -1.476], [0.0, 4.174, -1.476], [-4.174, 4.174, -1.476], [-8.349, 8.349, -1.476], [0.0, 0.0, -1.476], [-8.349, 6.262, 0.0], [0.0, 6.262, 0.0], [-4.174, 6.262, 0.0], [-8.349, 10.436, 0.0], [0.0, 2.087, 0.0], [-2.087, 6.262, 1.476], [2.087, 2.087, 1.476], [-2.087, 2.087, 1.476], [-6.262, 6.262, 1.476], [-6.262, 10.436, 1.476], [-6.262, 4.174, 2.952], [2.087, 4.174, 2.952], [-2.087, 4.174, 2.952], [-6.262, 8.349, 2.952], [-10.436, 8.349, 2.952], [0.0, 4.174, 4.428], [-8.349, 8.349, 4.428], [0.0, 0.0, 4.428], [-4.174, 4.174, 4.428], [-4.174, 8.349, 4.428], [-0.069, 6.23, 5.861], [-8.424, 10.45, 5.872], [0.058, 2.098, 5.895], [-4.164, 6.273, 5.917], [-8.375, 6.261, 5.946], [2.09, 2.128, 7.474], [-6.252, 6.363, 7.418], [-6.376, 10.466, 7.345], [-2.115, 2.041, 7.204], [-2.103, 6.177, 7.443], [-5.769, 4.169, 8.745], [-2.042, 3.966, 8.822], [2.436, 4.278, 8.826], [-10.349, 8.35, 8.888], [-6.357, 8.466, 8.943], [-0.606, 3.553, 9.339], [-4.98, 8.861, 9.59], [-12.314, 8.556, 10.463], [-3.916, 3.685, 10.55], [-8.454, 8.124, 10.578], [-3.159, 8.535, 10.605], [0.711, 4.598, 10.616], [-2.971, 2.253, 12.09], [-1.445, 7.22, 12.125], [-0.083, 1.545, 12.124], [-7.781, 11.398, 12.115], [-6.415, 5.709, 12.149], [-9.062, 6.556, 12.152], [-0.735, 4.413, 12.186], [-3.607, 5.035, 12.166], [-9.772, 9.232, 12.169], [1.969, 3.712, 12.157], [-7.098, 8.564, 12.193], [-4.233, 7.868, 12.211], [-6.573, 10.203, 13.097], [-5.904, 7.39, 13.117], [-9.353, 10.873, 13.121], [-1.704, 1.121, 13.143], [-2.396, 3.906, 13.151], [-0.333, 6.0, 13.176], [-3.098, 6.684, 13.154], [-5.2, 4.606, 13.172], [-11.425, 8.779, 13.168], [0.394, 3.205, 13.168], [-7.976, 5.323, 13.193], [-8.652, 8.106, 13.241], [-1.228, 2.731, 14.059], [-5.447, 9.021, 14.05], [-1.94, 5.511, 14.08], [3.635, 4.144, 14.068], [-4.005, 3.444, 14.084], [-4.725, 6.235, 14.063], [0.854, 4.827, 14.086], [1.574, 2.035, 14.07], [-8.169, 9.76, 14.072], [-10.282, 7.603, 14.082], [-2.636, 8.288, 14.093], [-7.465, 6.92, 14.097], [-2.627, 8.295, 16.087], [-4.011, 3.444, 16.088], [-4.716, 6.233, 16.072], [-1.938, 5.519, 16.087], [0.848, 4.832, 16.089], [3.625, 4.152, 16.075], [-10.285, 7.612, 16.079], [-1.235, 2.745, 16.077], [1.557, 2.051, 16.076], [-8.185, 9.743, 16.073], [-5.432, 9.016, 16.062], [-7.472, 6.916, 16.086], [-2.622, 8.31, 18.076], [-4.02, 3.444, 18.084], [-4.712, 6.224, 18.067], [-1.932, 5.533, 18.082], [0.844, 4.845, 18.083], [3.625, 4.153, 18.069], [-10.284, 7.626, 18.065], [-1.243, 2.757, 18.077], [1.538, 2.064, 18.07], [-8.2, 9.716, 18.06], [-5.41, 9.013, 18.055], [-7.497, 6.921, 18.067], [-6.328, 5.753, 19.0], [-3.547, 5.058, 19.012], [-4.241, 7.842, 18.994], [-1.457, 7.145, 19.016], [-2.852, 2.279, 19.02], [-0.072, 1.586, 19.008], [-9.813, 9.24, 18.993], [-0.765, 4.366, 19.019], [2.016, 3.674, 19.007], [-7.724, 11.327, 18.994], [-9.114, 6.451, 18.99], [-7.026, 8.541, 18.985], [-5.858, 7.372, 19.912], [-3.076, 6.672, 19.937], [-7.944, 5.28, 19.926], [-5.161, 4.586, 19.947], [-2.379, 3.892, 19.956], [0.405, 3.196, 19.947], [-9.336, 10.851, 19.923], [-0.289, 5.977, 19.961], [-1.681, 1.109, 19.952], [-11.424, 8.764, 19.932], [-8.64, 8.067, 19.91], [-6.554, 10.154, 19.917], [-3.073, 6.682, 21.926], [-0.276, 5.987, 21.962], [-5.172, 4.569, 21.945], [-2.396, 3.902, 21.955], [0.392, 3.22, 21.941], [-9.348, 10.874, 21.91], [-6.544, 10.168, 21.909], [-1.689, 1.13, 21.953], [-11.43, 8.773, 21.928], [-8.664, 8.069, 21.89], [-5.862, 7.383, 21.894], [-7.938, 5.253, 21.919]]}}], "notes_on_the_results": {"notes": ["at electron barriers under 0.09 eV the Fermi level is inside r²SCAN's own conduction band, whose electrons may hold the barrier up", "in all of its cells the two crystals have mixed, so the interface isn't abrupt: the barrier there is that of the mixed layer found, and not of the contact's own crystal and face, and the interface energy includes the heat of that reaction, as far as this thin cell and short search let it go", "the search could add or remove atoms at the chemical potentials given, as if from a reservoir, and the interface energy includes what that gained; had the two crystals been their only source, with pure elements left over, the same cells would give 0.51 J/m², or less if those elements reacted in turn"]}, "run_times": ["structure search with the learned potential PET-MAD, 3 runs (221 to 282 atoms): 1,352 to 1,601 s each on 16 vCPUs (AMD EPYC).", "r²SCAN relaxation in our DFT code (259 atoms): 401 s on 60 vCPUs (AMD EPYC).", "r²SCAN single point in our DFT code (259 atoms): 708 s on 60 vCPUs (AMD EPYC).", "r²SCAN relaxation in our DFT code (221 atoms): 358 s on 16 vCPUs (AMD EPYC).", "r²SCAN single point in our DFT code (221 atoms): 725 s on 60 vCPUs (AMD EPYC)."]}